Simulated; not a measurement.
{"material": "amorphous Si₇₈Al₂₂ oxynitride with 64% N", "nominal_atomic_percent": {"Al": 9.05, "N": 37.68, "O": 21.2, "Si": 32.07}, "how_its_cells_were_made": "The learned potential PET-MAD-S 1.6 cooled 6 melts of about 99 atoms (starting temperature 3800 to 4400 K) at 85 to 97 K/ps, with its pressure corrected to DFT's, to 45% of their starting temperature, and then to 300 K in a few ps. VASP, in r²SCAN+rVV10 without spin, then relaxed each glass's atoms and volume at 0 K. Springs kept the hot anions from pairing. So fast a quench leaves more disorder than a real glass has, and the composition may really crystallise or unmix.", "cell": "Number 2 of 6. One cell's values scatter about the glass's.", "atoms_in_the_cell": {"Al": 9, "N": 37, "O": 22, "Si": 32}, "structure": {"method": "A learned potential's quench, last relaxed in r²SCAN+rVV10 by our DFT code.", "cubic_cell_side_angstrom": 10.438, "positions_angstrom": {"Al": [[10.06, 6.69, 9.58], [1.97, 1.46, 9.96], [2.48, 3.51, 8.18], [8.74, 6.09, 4.77], [4.77, 7.61, 0.98], [6.05, 9.8, 3.62], [3.35, 6.26, 4.12], [3.3, 4.91, 0.41], [10.18, 3.72, 8.74]], "N": [[0.31, 0.74, 5.59], [5.99, 8.44, 10.25], [6.1, 2.51, 8.69], [8.28, 2.0, 4.19], [8.24, 1.26, 6.87], [6.53, 4.63, 6.99], [2.01, 4.06, 1.34], [5.05, 5.79, 4.54], [5.91, 6.34, 1.69], [10.0, 9.87, 8.1], [1.99, 9.09, 1.67], [9.83, 10.04, 0.54], [8.69, 2.75, 9.24], [10.13, 5.14, 2.51], [1.29, 7.76, 9.2], [3.2, 6.92, 0.24], [7.99, 1.51, 1.39], [0.25, 7.12, 0.92], [7.69, 9.7, 2.74], [5.71, 2.17, 6.05], [4.06, 7.65, 2.82], [9.36, 5.59, 7.96], [8.57, 9.26, 5.59], [4.94, 0.19, 8.27], [9.39, 7.43, 3.67], [1.82, 9.2, 6.8], [1.76, 1.29, 1.29], [6.12, 10.27, 5.47], [4.53, 10.24, 2.71], [7.54, 0.07, 9.24], [7.11, 5.84, 9.61], [6.62, 8.05, 4.24], [7.44, 3.86, 1.41], [10.17, 0.32, 2.9], [0.8, 2.82, 3.61], [7.49, 6.73, 6.27], [10.07, 4.98, 5.23]], "O": [[3.05, 7.58, 5.14], [2.64, 5.08, 9.13], [1.09, 2.6, 9.04], [10.05, 2.99, 1.0], [4.91, 4.36, 0.29], [5.94, 1.98, 3.03], [1.98, 10.29, 9.35], [7.44, 5.04, 4.26], [2.26, 9.84, 4.12], [3.92, 3.71, 7.24], [0.95, 4.1, 7.33], [4.98, 1.28, 0.56], [2.05, 5.19, 3.98], [3.56, 2.43, 2.74], [3.52, 7.24, 7.73], [8.66, 8.03, 9.5], [6.45, 8.58, 7.56], [0.02, 4.98, 10.06], [8.25, 7.05, 1.31], [3.3, 0.8, 6.04], [3.42, 2.29, 9.31], [1.21, 6.61, 6.79]], "Si": [[7.34, 7.35, 10.43], [8.79, 0.14, 1.86], [7.01, 8.49, 6.02], [7.6, 5.71, 7.85], [8.35, 8.7, 3.93], [7.64, 1.67, 8.47], [4.88, 1.57, 9.39], [4.89, 0.67, 6.47], [1.69, 7.82, 0.6], [5.65, 6.86, 3.33], [0.57, 4.55, 3.9], [5.49, 3.34, 7.28], [3.21, 9.2, 2.93], [9.63, 6.74, 2.15], [10.12, 1.55, 4.11], [7.41, 2.52, 2.65], [2.0, 2.62, 2.31], [6.14, 9.51, 8.86], [1.92, 10.43, 5.6], [7.18, 1.43, 5.52], [4.66, 1.4, 2.17], [8.52, 2.82, 0.48], [2.42, 7.65, 6.55], [1.18, 9.36, 8.35], [9.43, 0.01, 6.54], [0.8, 10.38, 1.61], [0.37, 4.41, 1.13], [6.42, 5.46, 5.47], [2.72, 6.72, 9.01], [6.36, 4.98, 0.67], [0.16, 5.38, 6.74], [9.03, 9.71, 9.5]]}}, "density": {"method": "The volume that VASP's r²SCAN+rVV10 gave after the learned potential's quench.", "known_error": "It was 4% from the measured density (root mean square) in 45 oxide glasses and dense films.", "g_per_cm3": 2.94}, "thermal_conductivity": {"method": "Calculated by the harmonic theory of Allen and Feldman, in r²SCAN+rVV10 without spin, by our plane-wave PAW DFT code. That relaxed the cell's atoms again at its volume, to 0.003 eV/Å, and found its force constants by perturbation theory, at 500 eV and Γ. They were interpolated to 4×4×4 wavevectors, with the long-ranged forces of the Born charges. A mode's diffusivity sums its couplings to the others by the heat flux, and we gave that sum's delta function a Gaussian's standard deviation of 1.7 meV, which is four spacings of the lower half of the modes. The modes have Bose–Einstein statistics, and the structure is frozen at every temperature. Anharmonicity, the long free paths of sound waves, any electrons' heat and a film's interfaces are left out.", "known_error": "It usually reads low, and it failed its check on films. For about 55 bulk oxide glasses at room temperature, it gave a median 0.8 of the measured value, and 0.65 to 1.1 for eight in ten. About a quarter of those were measured as diffusivities, which we multiplied by our own heat capacities. For 19 oxide and nitride films the median was 0.8 too, but that range was 0.5 to 1.6, and it predicted the changes between one laboratory's films no better than assuming none. In–Zn and In–Ga–Zn oxides read 0.45 to 0.75, and no oxide of Hf or Zr could be checked. Other temperatures are nearly unchecked, and the cold values can be much lower still, as Si₃N₄'s was at 100 K.", "cautions": ["Some of these results are doubtful; see the notes after them."], "at_300_k_w_per_m_k": 1.26, "along_x_y_and_z_at_300_k_w_per_m_k": [1.33, 1.12, 1.33], "by_temperature_w_per_m_k": {"100 K": 0.467, "150 K": 0.746, "200 K": 0.966, "250 K": 1.13, "300 K": 1.26, "400 K": 1.43, "500 K": 1.54, "600 K": 1.6}, "notes_on_the_results": {"cautions": ["In this cell, halving or doubling the Gaussian changes the value at 100 K by 11%."]}}, "dielectric_response": {"method": "Perturbation theory in r²SCAN+rVV10 by our DFT code, on a shifted 2×2×2 mesh, with the ions' part from the harmonic modes at Γ. One soft mode can dominate that part in a cell.", "known_error": "These weren't themselves checked against measurements. In 356 oxide cells both constants were a median 2% above those of a method in VASP, whose static constant erred by about 25% against measured oxides. That one was 1.6 to 1.8 times too high for five of nine films with much La or Zr, and only 0.4 to 0.6 of the four highest measured constants, those of Nb₂O₅, SrTa₂O₆, LaLuO₃ and a bismuth borate.", "electronic_dielectric_constant": 3.49, "static_dielectric_constant": 7.62, "mean_born_charges_e": {"Al": 2.78, "N": -2.32, "O": -1.95, "Si": 3.24}}, "run_times": ["r²SCAN+rVV10 relaxation, perturbation theory with a field and Allen–Feldman sums in our DFT code (100 atoms): 331 s on 16 vCPUs (AMD EPYC)."]}